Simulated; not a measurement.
{"formula": "Cu4Ge", "space_group": "Imma", "property": "orbital make-up of the electronic states", "method": {"name": "r²SCAN, with Löwdin's projections of the states", "program": "our DFT code", "known_error": "In our tests on 61 crystals, our DFT code and VASP agreed within 0.05 eV on a centre and 1 point on a share nine times in ten, but another choice of orbitals often changes a share by 10 to 60% of itself, and typically moves a centre by 0.1 eV, or by 0.3 for an early metal's d and 0.7 for a metal's p."}, "notes": ["Our DFT code projects the states on free atoms' orbitals, made orthogonal by Löwdin's method, and our own script averages over energy, so counts and shares are approximate.", "A shell's centre is the mean energy of the middle 80% of its filled states, over all its element's atoms, and its marks are the means around their 10% and 90% points. Its count includes its share of the bonds, so a formally empty shell has one too.", "Energies are from the Fermi level, and states are counted down to −12 eV, or −17 for Ge 4s and Ge 4p. A shell may have gaps between its marks, so its centre is a mean and needn't be a level. Weight in a distant band can pull a mark far out, and the centre too.", "Densities of states are of both spins, and are converged to about 5%, except beside narrow peaks and in dips. Those at the Fermi level are averaged over about 0.1 eV, so beside a steep edge they take in its tail.", "The rest of the states lies in shells that aren't named, such as most elements' outer s, or in no orbital, as between the atoms. Most metals' empty p shells aren't projected on, so their neighbours' counts and shares take in part of that weight."], "values": {"filled_shells": {"Cu 3d": {"electrons_per_atom": 9.8, "centre_eV": -3.27, "lower_mark_eV": -4.7, "upper_mark_eV": -2.0}, "Ge 4s": {"electrons_per_atom": 1.6, "centre_eV": -9.1, "lower_mark_eV": -11.4, "upper_mark_eV": -1.9}, "Ge 4p": {"electrons_per_atom": 3.4, "centre_eV": -4.22, "lower_mark_eV": -7.1, "upper_mark_eV": -0.6}}, "states_at_the_fermi_level_per_eV_per_atom": 0.29, "mean_states_per_eV_per_atom_in_ranges_from_the_fermi_level": {"−1.5 to 0 eV": 0.39, "−0.3 to 0 eV": 0.33, "0 to 0.3 eV": 0.24, "0 to 1.5 eV": 0.22}, "shares_at_the_fermi_level_percent": {"Ge 4p": 35, "Cu 3d": 29, "Ge 4s": 6, "the rest": 29}, "states_at_the_fermi_level_per_eV_per_atom_of_its_element": {"Cu 3d": 0.11, "Ge 4s": 0.089, "Ge 4p": 0.5}}, "structure": {"cell": {"a": 3.933, "b": 5.019, "c": 12.464}, "sites": [["Cu", "4a", 0, 0, 0], ["Cu", "4e", 0, 0.25, 0.3923], ["Cu", "8h", 0, 0.005, 0.1952], ["Ge", "4e", 0, 0.25, 0.6089]], "relaxed_in": "r²SCAN", "starting_structure": "a calculated one from the Alexandria database"}, "ground_state": {"method": "r²SCAN", "program": "our DFT code", "energy_above_hull_meV_per_atom": 63, "magnetic_order": "none"}, "notes_on_the_results": {"notes": ["Within 1.5 eV of the Fermi level the density of states, per eV and atom and averaged over about 0.1 eV, is highest (0.58) at the lower end of that range. Within 1.5 eV of the Fermi level it is lowest (0.18) at the upper end of that range.", "The remaining notes are on the crystal's structure and ground state.", "Another structure of this formula, one from Alexandria in space group C2/m, lies 22 meV per atom below the crystal."]}, "run_times": {"this_property": ["Our DFT code, r²SCAN single point with density of states (10 atoms, 10×10×10 k-mesh, 18×18×18 k-mesh for the density of states): 55 s on 16 vCPUs (AMD EPYC)."]}}